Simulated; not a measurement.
{"formula": "HfAu4In", "space_group": "C2/m", "property": "Mössbauer parameters", "of": {"nucleus": "197Au"}, "method": {"name": "r²SCAN", "program": "dft", "known_error": "Those of linear gold(I) were 11 to 38% too small, and those of square-planar gold(III) up to 1.9 mm/s off, most of all where the measured one is near zero."}, "notes": ["Spin–orbit coupling is left out, which can move the gradients at and beside Hf, Au and In. In our tests it moved some heavy elements' by next to nothing, and Bi's in Bi₂Se₃ by over half.", "The line was fitted to shifts from −1.47 to +2.45 mm/s, so one outside that range may be further off."], "structure": {"cell": {"a": 9.301, "b": 3.668, "c": 7.086, "beta": 111.56}, "sites": [["Hf", "2a", 0, 0, 0], ["Au", "4i", 0.3356, 0, 0.1577], ["Au", "4i", 0.3339, 0, 0.677], ["In", "2c", 0, 0, 0.5]], "relaxed_in": "r²SCAN", "starting_structure": "a calculated one from the Alexandria database"}, "values": {"sites": {"Au1": {"isomer_shift_mm_per_s": null, "quadrupole_splitting_mm_per_s": -1.54, "Vzz_1e21_V_per_m2": -14.2, "asymmetry": 0.35, "Vzz_axis": "along its bonds to Au and Hf"}, "Au2": {"isomer_shift_mm_per_s": null, "quadrupole_splitting_mm_per_s": -1.55, "Vzz_1e21_V_per_m2": -14.6, "asymmetry": 0.16, "Vzz_axis": "along its bonds to Au and In"}}}, "ground_state": {"method": "r²SCAN", "program": "dft", "energy_above_hull_meV_per_atom": 9, "magnetic_order": "none"}, "notes_on_the_results": {"notes": ["The parameters are for atoms at rest. Velocities are for the γ ray of 77.3 keV. The splitting has the sign of eQVzz, for the ground level's tabulated quadrupole moment Q of +547 mb (Stone, IAEA, INDC(NDS)-0833, 2021). A site's number counts its element's sites in the structure's order.", "At Au1 the isomer shift comes out as +3.23 mm/s.", "At Au2 the isomer shift comes out as +2.78 mm/s.", "By Löwdin's projections in the DFT code, Au1's d orbitals hold 9.59 electrons, and dxy + dx²−y² − (dxz + dyz)/2 − dz² is +0.05, with z along the axis of Vzz; Au2's d orbitals hold 9.63 electrons, and dxy + dx²−y² − (dxz + dyz)/2 − dz² is +0.01, with z along the axis of Vzz. These counts move charge from anions to cations, so they compare only between sites with like neighbours, and to about 0.03 electron. A positive imbalance makes Vzz more positive, but uneven p orbitals, which aren't counted, often outweigh it.", "The isomer shift is against a source in Pt, from the density at the nucleus by a straight line that is fitted to the measured shifts of 12 sites. It misses those by nearly a fifth of their range, so the shift isn't given as a value."]}, "run_times": {"this_property": ["r²SCAN single point with electric field gradients (6 atoms, 3,750 k-points): 40 s on 16 vCPUs (Intel Xeon).", "r²SCAN single point with electric field gradients on a coarser k-mesh as a check (6 atoms, 1,728 k-points): 4.2 min on 4 vCPUs (Intel Xeon).", "r²SCAN single point (6 atoms, 810 k-points): 47 s on 4 vCPUs (AMD EPYC).", "Together these used 31 vCPU-minutes."]}}